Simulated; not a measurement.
{"formula": "La3BiO4Se3", "space_group": "Amm2", "property": "Pockels effect", "method": {"name": "r²SCAN perturbation theory for χ⁽²⁾, the Raman tensors, the Born charges and the vibrations at Γ, in a clamped cell at 0 K and at low optical frequency", "program": "The DFT code, with our own scripts for combining those by Veithen, Gonze and Ghosez's formula", "known_error": "In our tests on ten bulk crystals with gaps over 1.5 eV in r²SCAN, a main entry was typically 16% from the measured one and 0.6 to 1.3 times it, but three or four times off against films of AlN and GaN, and other entries were rougher."}, "notes": ["r is in Voigt's notation, with x, y and z along a, b and c. Symmetry gives the entries that aren't listed, and all change sign in the inverted crystal.", "Each largest value is over all polarisations of the light and directions of the field. The field's sense, which isn't given, is the one that makes r positive, and its parts' signs follow that.", "A field E changes the refractive index n by −n³rE/2.", "If spin–orbit coupling, which this response leaves out, makes the real gap narrower than r²SCAN's is without it, the electrons' response is probably larger.", "Where a cation has a lone pair, as Pb, Bi and Sn can, r²SCAN can greatly overstate the polar distortion, as it did in PbTiO₃ and Sn₂P₂S₆.", "The tests that give the known error had no compound of Bi.", "The remaining notes are on the crystal's structure and ground state.", "Without spin–orbit coupling, the gap in r²SCAN of a compound of Pb, Bi or Po can be far wider than the real one, as it is in PbTe and Bi₂Te₃.", "With spin–orbit coupling a gap in r²SCAN is usually too narrow, so it needn't be nearer the real one than the gap without."], "caution": "The crystal's structure or ground state is in some doubt; see the notes after the results.", "values": {"largest_r_pm_per_V": 25.8, "largest_n3r_pm_per_V": 401, "largest_n3r_over_the_permittivity_along_the_field_pm_per_V": 23.1, "of_the_largest_r": {"light_polarised": "at θ = 45° from z and φ = 90° from x", "field": "at θ = 82° from z and φ = 90° from x", "electrons_part_pm_per_V": 1.4, "ions_part_pm_per_V": 24.4, "clamped_permittivity_along_the_field": 71.5, "vibrations_that_give_most": [{"frequency_cm-1": 39, "part_pm_per_V": 21.8, "kinetic_energy": "75% on Bi and 13% on Se"}]}, "of_the_largest_n3r": {"light_polarised": "along a", "field": "along c", "refractive_index": 3.373, "r_pm_per_V": 10.4, "electrons_part_pm_per_V": 1.54, "ions_part_pm_per_V": 8.9, "vibrations_that_give_most": [{"frequency_cm-1": 125, "part_pm_per_V": 4.16, "kinetic_energy": "71% on Se and 28% on La"}, {"frequency_cm-1": 108, "part_pm_per_V": 2.95, "kinetic_energy": "81% on Se and 10% on La"}]}, "r_pm_per_V": {"r42": -25.5, "r13": -10.4, "r51": -6.37, "r23": -3.97, "r33": -3.51}, "electrons_parts_pm_per_V": {"r42": -1.25, "r13": -1.54, "r51": -3.09, "r23": -1.14, "r33": -1.01}, "ions_parts_pm_per_V": {"r42": -24.3, "r13": -8.9, "r51": -3.28, "r23": -2.83, "r33": -2.5}, "refractive_indices_for_light_polarised": {"along a": 3.373, "along b": 2.504, "along c": 2.384}}, "structure": {"cell": {"a": 8.495, "b": 4.069, "c": 13.265}, "sites": [["La", "2a", 0, 0, 0], ["La", "4c", 0.2378, 0, 0.3121], ["Bi", "2b", 0.5, 0, 0.9776], ["O", "2a", 0, 0, 0.4127], ["O", "2b", 0.5, 0, 0.3862], ["O", "4c", 0.2494, 0, 0.9084], ["Se", "2a", 0, 0, 0.6892], ["Se", "4c", 0.3534, 0, 0.6407]], "relaxed_in": "r²SCAN", "starting_structure": "a calculated one, made by putting other elements into a structure from the Materials Project or the Crystallography Open Database and relaxing it with the learned potential PET-OMat"}, "ground_state": {"method": "r²SCAN", "program": "dft", "energy_above_hull_meV_per_atom": 25, "magnetic_order": "none"}, "notes_on_the_results": {"notes": ["The electrons' response keeps r²SCAN's own gap, which is about 2.0 eV on its k-mesh, though a mesh can miss the band edges. The cell is clamped, as above its acoustic resonances, so the part that a piezoelectric strain adds is left out.", "The ratio of n³r to the clamped permittivity along the field is largest for about the same light and field as n³r. That permittivity is 17.3.", "The remaining notes are on the crystal's structure and ground state.", "In a separate calculation of its elastic constants at 0 K, a strain lowered the structure's energy, so it came out mechanically unstable. These values are for it undistorted."]}, "run_times": {"this_property": ["r²SCAN DFPT Raman tensors and χ⁽²⁾ with their ground state (11 atoms, 108 k-points, 500-point k-mesh for the density and further k-points of its own for the field's response): 37 min on 16 vCPUs (Intel Xeon).", "r²SCAN DFPT Γ-point phonons, permittivity and Born charges with their ground state (11 atoms, 80 k-points, 300-point k-mesh for the density and further k-points of its own for the field's response): 2.2 min on 16 vCPUs (AMD EPYC).", "r²SCAN DFPT Γ-point phonons with their ground state (11 atoms, 288 k-points): 94 s on 16 vCPUs (AMD EPYC).", "Together these used 11 vCPU-hours."]}}